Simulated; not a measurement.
{"material": "amorphous SiO₂/largely crystalline HfO₂ with an oxide layer of 75% Na and 25% Tb", "family": "dipole layers between amorphous silica and largely crystalline hafnia", "design": {"dopant": "Na", "codopant": "Tb", "share": 25}, "added_cations_1e14_per_cm2": {"Na": 5.44, "Tb": 1.81}, "method": "Learned potentials made this structure. NEP89 quenched the two films, and PET-MAD relaxed them, and then, with every mass set to 25 u, melted the middle of the stack at 5000 K, held it at 3200 K for 4.5 ps, cooled it to 1400 K in 9 ps and then to 100 K, and relaxed it. r²SCAN in our DFT code at 500 eV (PAW, Γ point, dipole correction) then relaxed it for up to 12 steps, towards 0.12 eV/Å. Atoms tagged 0 stayed where the potentials put them, and those tagged 2 moved as one body. The undoped stacks' and crystalline oxides' values were calculated beforehand in our DFT code, with the same PAW files. A threshold shift is the vacuum step of a blank, which is the same stack with a layer of HfO₂, less this stack's. The learned potential is poor for open 4f shells, so it melted Y in place of Tb, and only the DFT relaxation tells the two apart. There Tb is trivalent, with its 4f electrons held in the core, so their levels are left out of the gap.", "check_against_measurements": "This method missed its check: for six elements, differences between mean shifts were 0.32 V off, where 0.25 was allowed and predicting no change gives 0.44. That supports a large change's direction, and not its size. The other quantities are unchecked. No measured shift was compared for Na. No measured shift was compared for Tb.", "limits": "There is no silicon channel, gate metal or fixed charge, and the layer was put at the interface by hand. The potentials have no explicit long-range electrostatics. PET-MAD's energies favour large dipoles more than r²SCAN's do, so it probably exaggerates differences between layers. The slab's free faces can set its gap. The melt's height is fixed by an assumed volume for each oxide, which the added thickness mostly repeats.", "note": "This is one small glass. Its step scatters from glass to glass by 0.6 to 1.2 V, depending on the layer, so only the mean of many is a prediction. A state's shares are as our DFT code divides it among the atoms, and another division would give other shares.", "caution": "Some of these results are doubtful; see the notes after them.", "zero_of_the_shifts": "The blank only adds HfO₂ to HfO₂, which should shift nothing, yet its vacuum step lies 0.26 ± 0.05 V from that of the stack with no layer, for an unknown cause. So the zero of these shifts is unsure by about that much, and those from the blank were mostly more negative than the measured ones.", "threshold_shift_of_all_cells_V": {"mean": -1.317, "standard_error": 0.083, "cells": 126, "mean_from_the_stack_with_no_layer": -1.059}, "r2SCAN": {"vacuum_step_hafnia_less_silica_eV": 0.369, "slab_gap_eV": 3.68, "highest_filled_state_shares": {"O": 0.95, "Si": 0.0, "Hf": 0.04, "Tb": 0.0, "Na": 0.0}, "lowest_empty_state_shares": {"O": 0.67, "Si": 0.2, "Hf": 0.03, "Tb": 0.04, "Na": 0.06}, "threshold_shift_V": -1.962, "largest_force_left_eV_per_angstrom": 0.094, "dopants": {"Na": {"effective_coordination_number": 4.03, "oxygen_bond_angstrom": 2.372, "share_of_its_oxygens_on_Si": 0.33, "share_of_its_oxygens_on_Hf": 0.81}, "Tb": {"effective_coordination_number": 4.97, "oxygen_bond_angstrom": 2.245, "share_of_its_oxygens_on_Si": 0.0, "share_of_its_oxygens_on_Hf": 1.0}}, "Si_O_Si_bridges": 45, "oxygens_on_one_Si": 6, "O_O_bonds": 0}, "structure_from_the_learned_potentials": {"cell_angstrom": [10.5, 10.5, 28.0], "elements": "O O O Si O O Si O O Si Si Si O O Si Si O Si O Si O Si Si Si O O Si O Si O O O Si Si O O Si O O Si O O Si O O O O O O O O O O Si O Si Si O O Si O O O O O O O O Si O O O O O O O Hf Hf Hf Hf Hf Hf O Hf O Hf O O O O Hf O Hf O O O Hf O O Hf O O O O O O Hf Hf O O O O Hf Hf O O O O O O O O O O Hf O O O O O Hf Hf Hf Hf O Hf O Hf O O O O O Hf Tb O O O Na O Na O Na Na Na Na O Tb", "tags": "10010000100000111011110111110010001010000100001011110011000110000111010121122221211111121222112222112211111121212121211121222121221122221212122111111111111111", "positions_angstrom": [[1.196, 10.256, 12.69], [1.394, 6.51, 7.326], [8.62, 4.161, 5.069], [0.437, 6.48, 10.85], [8.257, 10.079, 8.608], [5.277, 7.773, 5.54], [3.845, 8.242, 6.108], [9.301, 0.424, 6.507], [5.264, 8.09, 10.192], [4.896, 7.31, 8.819], [1.675, 0.043, 8.694], [8.517, 4.153, 8.197], [9.757, 8.275, 7.24], [2.667, 0.768, 7.657], [8.334, 10.093, 10.267], [7.024, 2.412, 10.929], [5.704, 2.244, 11.86], [6.628, 7.547, 6.394], [4.144, 5.958, 9.436], [1.66, 1.082, 11.697], [4.072, 2.068, 9.796], [10.282, 8.24, 14.981], [4.367, 3.67, 6.111], [6.368, 7.818, 11.39], [9.805, 9.79, 10.931], [8.303, 5.03, 9.482], [8.218, 5.203, 11.056], [0.832, 7.771, 11.789], [2.022, 5.938, 5.943], [6.277, 7.185, 7.961], [9.73, 6.794, 15.338], [3.202, 4.806, 5.977], [3.911, 0.792, 6.647], [8.727, 9.536, 7.158], [6.526, 2.695, 9.416], [3.847, 7.892, 7.712], [0.042, 9.13, 12.224], [3.892, 2.138, 5.689], [4.679, 3.568, 7.701], [0.535, 7.675, 8.046], [0.061, 2.708, 6.237], [7.874, 3.666, 11.582], [7.195, 4.681, 5.739], [7.486, 8.92, 6.326], [1.434, 8.998, 8.29], [0.747, 5.16, 5.227], [9.597, 8.796, 13.51], [3.81, 9.864, 5.866], [10.457, 7.093, 9.441], [7.453, 8.962, 11.0], [9.981, 9.416, 16.102], [3.18, 1.549, 12.174], [7.202, 4.192, 7.277], [10.064, 4.243, 5.888], [1.359, 8.576, 14.704], [3.344, 5.553, 10.81], [5.148, 2.332, 8.629], [7.341, 6.294, 5.678], [0.371, 0.977, 8.493], [4.173, 2.505, 11.35], [1.963, 0.254, 10.288], [2.702, 7.331, 5.354], [9.688, 4.899, 7.34], [8.979, 2.593, 8.313], [5.714, 4.137, 5.261], [1.723, 5.537, 10.602], [3.823, 4.093, 11.412], [7.076, 6.312, 11.333], [9.943, 1.676, 7.362], [3.64, 6.575, 12.001], [5.21, 1.019, 7.642], [5.795, 7.881, 12.885], [10.054, 0.861, 22.931], [8.987, 7.374, 17.993], [2.78, 3.617, 16.662], [1.305, 3.254, 20.915], [3.057, 4.672, 21.397], [1.305, 2.009, 22.503], [8.31, 7.254, 22.506], [9.806, 5.741, 17.187], [6.557, 4.673, 21.396], [8.537, 9.34, 17.88], [6.494, 4.632, 19.353], [3.636, 1.652, 16.743], [10.152, 10.02, 19.197], [4.858, 3.809, 18.807], [3.13, 5.117, 14.525], [8.316, 8.503, 20.924], [0.239, 3.996, 16.259], [1.306, 5.782, 21.116], [10.057, 9.918, 21.409], [1.308, 8.503, 20.923], [1.458, 3.846, 18.288], [5.084, 2.318, 15.386], [10.06, 8.55, 22.886], [3.056, 8.552, 22.879], [8.306, 2.007, 22.501], [3.054, 3.304, 22.872], [7.736, 2.342, 15.188], [4.663, 6.171, 13.717], [10.055, 3.303, 22.877], [4.805, 0.533, 21.113], [7.259, 9.144, 16.376], [5.585, 2.268, 17.812], [8.325, 0.948, 17.438], [9.688, 5.695, 11.563], [3.414, 6.022, 16.571], [1.151, 0.086, 15.231], [4.808, 5.786, 21.108], [4.298, 7.28, 15.24], [6.554, 3.303, 22.867], [3.061, 4.758, 19.239], [3.054, 9.92, 21.406], [6.377, 3.834, 15.785], [3.061, 6.109, 22.925], [3.996, 7.412, 17.976], [8.308, 0.53, 21.117], [10.298, 4.848, 18.997], [2.608, 1.433, 14.932], [2.823, 2.127, 18.666], [3.056, 0.863, 22.928], [1.9, 0.19, 17.026], [1.304, 0.531, 21.118], [4.803, 3.26, 20.913], [6.556, 9.921, 21.405], [2.986, 9.884, 19.328], [6.558, 6.11, 22.924], [8.219, 4.328, 16.82], [8.312, 3.254, 20.915], [8.308, 5.783, 21.113], [9.314, 2.504, 16.507], [4.681, 9.122, 18.57], [4.804, 2.009, 22.497], [4.809, 7.256, 22.503], [10.057, 6.108, 22.929], [10.058, 4.669, 21.401], [6.254, 5.131, 14.32], [1.308, 7.255, 22.508], [1.47, 5.991, 17.256], [6.559, 8.552, 22.877], [4.62, 10.365, 17.001], [4.807, 8.508, 20.921], [6.554, 0.863, 22.926], [1.31, 0.639, 18.873], [6.555, 0.642, 16.156], [7.925, 1.06, 10.91], [0.685, 2.263, 12.032], [6.656, 9.495, 19.095], [2.987, 8.61, 12.862], [5.075, 4.912, 17.013], [7.288, 6.795, 19.298], [10.419, 1.655, 15.012], [7.254, 7.533, 14.836], [9.187, 2.151, 13.067], [7.6, 2.042, 19.245], [1.785, 7.208, 19.175], [0.187, 2.178, 18.169], [1.744, 3.44, 14.711]]}, "structure_after_r2SCAN": {"cell_angstrom": [10.5, 10.5, 28.0], "elements": "O O O Si O O Si O O Si Si Si O O Si Si O Si O Si O Si Si Si O O Si O Si O O O Si Si O O Si O O Si O O Si O O O O O O O O O O Si O Si Si O O Si O O O O O O O O Si O O O O O O O Hf Hf Hf Hf Hf Hf O Hf O Hf O O O O Hf O Hf O O O Hf O O Hf O O O O O O Hf Hf O O O O Hf Hf O O O O O O O O O O Hf O O O O O Hf Hf Hf Hf O Hf O Hf O O O O O Hf Tb O O O Na O Na O Na Na Na Na O Tb", "tags": "10010000100000111011110111110010001010000100001011110011000110000111010121122221211111121222112222112211111121212121211121222121221122221212122111111111111111", "positions_angstrom": [[1.275, 10.279, 12.625], [1.394, 6.51, 7.326], [8.62, 4.161, 5.069], [0.451, 6.483, 10.841], [8.257, 10.079, 8.608], [5.277, 7.773, 5.54], [3.845, 8.242, 6.108], [9.301, 0.424, 6.507], [5.288, 8.123, 10.158], [4.896, 7.31, 8.819], [1.675, 0.043, 8.694], [8.517, 4.153, 8.197], [9.757, 8.275, 7.24], [2.667, 0.768, 7.657], [8.382, 10.099, 10.259], [7.039, 2.406, 10.919], [5.71, 2.245, 11.832], [6.628, 7.547, 6.394], [4.147, 5.961, 9.406], [1.684, 1.091, 11.621], [4.067, 2.074, 9.781], [10.432, 8.238, 14.893], [4.367, 3.67, 6.111], [6.407, 7.836, 11.339], [9.865, 9.818, 10.891], [8.314, 5.032, 9.475], [8.224, 5.205, 11.051], [0.875, 7.786, 11.727], [2.022, 5.938, 5.943], [6.277, 7.185, 7.961], [9.887, 6.781, 15.205], [3.202, 4.806, 5.977], [3.911, 0.792, 6.647], [8.727, 9.536, 7.158], [6.533, 2.688, 9.403], [3.847, 7.892, 7.712], [0.119, 9.156, 12.179], [3.892, 2.138, 5.689], [4.679, 3.568, 7.701], [0.535, 7.675, 8.046], [0.061, 2.708, 6.237], [7.889, 3.663, 11.558], [7.195, 4.681, 5.739], [7.486, 8.92, 6.326], [1.434, 8.998, 8.29], [0.747, 5.16, 5.227], [9.683, 8.836, 13.465], [3.81, 9.864, 5.866], [10.458, 7.064, 9.421], [7.53, 8.932, 10.952], [10.215, 9.4, 16.034], [3.163, 1.617, 12.144], [7.202, 4.192, 7.277], [10.064, 4.243, 5.888], [1.504, 8.539, 14.555], [3.362, 5.576, 10.796], [5.148, 2.332, 8.629], [7.341, 6.294, 5.678], [0.371, 0.977, 8.493], [4.188, 2.531, 11.326], [2.04, 0.23, 10.252], [2.702, 7.331, 5.354], [9.688, 4.899, 7.34], [8.979, 2.593, 8.313], [5.714, 4.137, 5.261], [1.736, 5.531, 10.618], [3.87, 4.12, 11.366], [7.057, 6.301, 11.281], [9.943, 1.676, 7.362], [3.716, 6.609, 11.948], [5.21, 1.019, 7.642], [5.859, 7.938, 12.829], [10.34, 0.855, 22.733], [9.224, 7.342, 17.859], [3.001, 3.577, 16.488], [1.591, 3.248, 20.717], [3.344, 4.665, 21.199], [1.591, 2.003, 22.305], [8.597, 7.247, 22.308], [10.028, 5.708, 17.051], [6.843, 4.666, 21.198], [8.782, 9.316, 17.782], [6.769, 4.606, 19.148], [3.896, 1.611, 16.567], [10.433, 10.008, 19.009], [5.131, 3.778, 18.626], [3.342, 5.09, 14.396], [8.602, 8.497, 20.726], [0.452, 3.998, 16.077], [1.593, 5.776, 20.918], [10.344, 9.911, 21.211], [1.594, 8.497, 20.725], [1.717, 3.819, 18.139], [5.308, 2.291, 15.181], [10.347, 8.544, 22.688], [3.342, 8.546, 22.681], [8.592, 2.0, 22.303], [3.341, 3.298, 22.674], [7.982, 2.335, 14.998], [4.84, 6.152, 13.61], [10.342, 3.296, 22.679], [5.092, 0.527, 20.914], [7.523, 9.082, 16.256], [5.87, 2.268, 17.579], [8.572, 0.93, 17.272], [9.691, 5.71, 11.556], [3.636, 5.993, 16.461], [1.353, 0.058, 15.117], [5.094, 5.78, 20.91], [4.47, 7.269, 15.115], [6.84, 3.297, 22.669], [3.343, 4.755, 19.025], [3.34, 9.914, 21.207], [6.592, 3.792, 15.619], [3.347, 6.103, 22.727], [4.252, 7.389, 17.822], [8.594, 0.524, 20.919], [10.547, 4.808, 18.836], [2.824, 1.377, 14.787], [3.112, 2.108, 18.493], [3.342, 0.857, 22.73], [2.175, 0.137, 16.872], [1.59, 0.525, 20.92], [5.09, 3.253, 20.715], [6.842, 9.914, 21.207], [3.274, 9.878, 19.135], [6.844, 6.103, 22.726], [8.436, 4.296, 16.664], [8.598, 3.248, 20.717], [8.595, 5.776, 20.915], [9.539, 2.501, 16.362], [4.949, 9.099, 18.403], [5.091, 2.003, 22.299], [5.095, 7.25, 22.305], [10.343, 6.101, 22.731], [10.344, 4.663, 21.203], [6.458, 5.12, 14.164], [1.594, 7.248, 22.309], [1.69, 5.97, 17.095], [6.845, 8.545, 22.679], [4.89, 10.342, 16.83], [5.093, 8.502, 20.723], [6.84, 0.857, 22.727], [1.591, 0.617, 18.703], [6.824, 0.591, 15.964], [7.928, 1.049, 10.9], [0.661, 2.25, 11.822], [6.92, 9.515, 18.926], [3.17, 8.598, 12.943], [5.305, 4.883, 16.831], [7.506, 6.775, 19.129], [10.641, 1.623, 14.884], [7.438, 7.416, 14.809], [9.295, 2.144, 13.029], [7.856, 2.042, 19.068], [2.01, 7.214, 18.985], [0.469, 2.15, 17.966], [1.949, 3.404, 14.568]]}, "notes_on_the_results": {"known_limit": "Where our DFT code holds a lanthanide's 4f shell in the core, it uses pslibrary's PAW files with an added f projector. That projector was set by agreement with VASP, so a repeat in VASP isn't wholly independent. "}, "run_times": ["melt and quench of 2 cells with the learned potential PET-MAD, 64 runs (158 atoms): 2,491 to 6,196 s each on 4 vCPUs (AMD EPYC, Intel Xeon).", "r²SCAN relaxation in our DFT code, 127 runs (158 atoms): 100 to 1,220 s each on 16 vCPUs (AMD EPYC, Intel Xeon).", "HSE06 single point in our DFT code, 4 runs (158 atoms): 748 to 918 s each on 16 vCPUs (Intel Xeon)."]}